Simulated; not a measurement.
{"material": "amorphous Nb₇₄Zr₂₁La₅ oxide", "family": "optical oxide films and glasses", "design": {"base": "Nb", "second": "Zr", "second_percent": 21, "third": "La", "third_percent": 5, "fourth": null, "fourth_percent": 0}, "nominal_atomic_percent": {"La": 1.49, "Nb": 22.12, "O": 70.1, "Zr": 6.28}, "method": "One cell of this glass, which learned potentials quenched from the melt and DFT then relaxed. One cell's values scatter about the glass's. Springs kept the hot anions from pairing. So fast a quench leaves more disorder than a real glass has, and the composition may really crystallise or unmix. VASP then calculated the cells in r²SCAN+rVV10 at one k-point, without spin. A cell counts as relaxed if no force is over 0.15 eV/Å. A learned potential proposes how the ions follow a strain or a field, and directions in which it slides are pinned. That can leave one cell's modulus a fifth too high. The moduli are Voigt's averages, an upper bound. Neighbours are counted within 1.32 times the cation's usual distance to its three nearest anions, and their means are over the cations. The mean bond length averages each kind of bond's median. The formation energy is from the elements' crystals and molecules, whose runs had their own cutoff and k-meshes, with no correction. The electrons' responses are plain r²SCAN's. The spectrum is of independent electrons on a finer mesh, with the empty bands raised by HSE06's shift. Tauc's line is fitted where α is 30,000 to 200,000 per cm, and no gap is given where it ends well below the cells' lowest transitions. The index is at 633 nm, from ε∞ in a finite field, with that spectrum's dispersion.", "check_against_measurements": {"summary": "Against measurements on dense films and bulk glasses of oxides and oxynitrides, this method's mean error, and its root-mean-square error in a change, were: density 1% low and 5% (45 cases); Young's modulus 18% low and 21% (29 cases); index 1% high and 3% (34 cases); dielectric constant κ 3% low and 37% (76 cases); Tauc gap 13% low and 23% (31 cases, and 1 with no value). Over amorphous materials of all sorts, they were 1% high and 2% for 50 bond lengths, and 1% high and 13% for 53 coordination numbers. No formation energy or thermal conductivity was compared.", "properties": {"density": {"bar": "met", "least_change_taken_as_resolved": "12%"}, "Young's modulus": {"bar": "missed, with an error in a change of 21% (23% among films), against a bar of 11% and 64% for predicting no change", "least_change_taken_as_resolved": "26%"}, "refractive index": {"bar": "missed, with an error in a change of 4.1% among films, against a bar of 3.5% and 19% for predicting no change", "least_change_taken_as_resolved": "7%"}, "dielectric constant κ": {"bar": "missed, with an error in a change of 37% (45% among films), against a bar of 15% and 90% for predicting no change", "least_change_taken_as_resolved": "57%"}, "Tauc gap": {"bar": "missed, with an error in a change of 23%, against a bar of 9% and 39% for predicting no change", "least_change_taken_as_resolved": "26%"}, "mean bond length": {"bar": "missed, with an error in a change of 2.7% among films, against a bar of 2% and 22% for predicting no change", "least_change_taken_as_resolved": "4%"}, "mean coordination number": {"bar": "missed, with an error in a change of 13% (15% among films), against a bar of 10% and 69% for predicting no change", "least_change_taken_as_resolved": "17%"}}}, "atoms_in_the_cell": {"La": 1, "Nb": 23, "O": 73, "Zr": 7}, "density_g_per_cm3": 4.397, "youngs_modulus_gpa": 57.614, "mean_coordination": 5.71, "mean_bond_length_angstrom": 2.023, "formation_energy_ev_per_atom": -3.002, "static_dielectric_constant": 18.524, "refractive_index": 2.093, "tauc_gap_ev": 4.359, "bulk_modulus_gpa": 38.861, "shear_modulus_gpa": 22.992, "electronic_dielectric_constant": 4.18, "hse06_gap_between_levels_at_gamma_ev": 4.086, "failures": [], "structure_from_the_learned_potential": {"cubic_cell_side_angstrom": 11.569, "positions_angstrom": {"La": [[11.074, 10.626, 0.067]], "Nb": [[11.503, 0.775, 6.483], [8.498, 1.134, 10.601], [1.625, 3.435, 10.655], [7.739, 9.232, 10.12], [5.0, 9.395, 4.075], [4.536, 7.324, 9.458], [4.544, 5.31, 0.471], [3.394, 6.706, 6.153], [2.155, 9.372, 2.119], [5.124, 2.306, 11.252], [7.596, 9.904, 6.352], [5.09, 3.076, 4.79], [10.183, 7.051, 6.84], [10.881, 3.234, 3.721], [2.91, 11.51, 9.978], [3.395, 0.387, 6.306], [9.875, 7.078, 10.348], [9.825, 9.706, 4.2], [10.836, 7.685, 2.244], [4.618, 0.611, 2.784], [1.201, 3.791, 6.767], [6.031, 6.385, 3.555], [7.858, 1.663, 7.066]], "O": [[4.53, 1.63, 9.746], [5.729, 5.312, 2.097], [8.689, 10.973, 9.893], [3.041, 9.225, 3.979], [3.126, 8.362, 0.761], [9.844, 3.59, 2.15], [1.696, 11.215, 5.841], [1.486, 10.476, 10.325], [4.489, 2.007, 6.205], [7.347, 1.558, 8.78], [9.484, 0.825, 6.687], [2.961, 8.198, 9.552], [6.38, 8.921, 5.384], [4.237, 1.357, 1.1], [1.462, 10.922, 1.658], [8.573, 3.672, 7.434], [9.993, 6.63, 0.833], [0.072, 3.012, 11.494], [1.013, 3.845, 8.905], [6.866, 1.556, 11.514], [10.219, 9.678, 2.273], [4.176, 10.256, 2.097], [0.165, 7.483, 10.146], [0.26, 6.079, 2.526], [7.489, 9.44, 8.145], [8.464, 6.317, 6.582], [5.844, 4.88, 4.988], [3.375, 0.896, 4.016], [0.764, 8.704, 3.417], [4.726, 7.223, 4.848], [3.49, 5.888, 10.376], [0.694, 8.407, 0.959], [9.552, 8.904, 11.034], [6.9, 0.092, 6.499], [6.968, 2.788, 5.698], [7.741, 6.16, 3.95], [8.347, 10.655, 4.463], [5.812, 4.124, 11.247], [2.034, 1.582, 10.447], [9.83, 7.731, 3.797], [7.001, 9.751, 0.214], [2.644, 5.038, 6.909], [10.046, 5.139, 10.292], [2.659, 8.275, 6.666], [0.138, 0.078, 8.036], [1.837, 2.05, 6.524], [9.62, 0.79, 0.419], [7.971, 7.32, 10.027], [2.238, 6.478, 4.673], [3.16, 5.712, 1.744], [5.276, 7.043, 11.52], [4.206, 10.669, 11.004], [5.677, 8.806, 9.865], [0.756, 4.163, 4.957], [11.063, 5.392, 7.281], [4.341, 10.537, 5.711], [9.211, 8.896, 6.04], [0.8, 3.655, 2.435], [11.144, 10.547, 5.222], [3.55, 3.885, 4.112], [0.057, 7.879, 5.971], [9.975, 7.764, 8.476], [1.174, 5.288, 11.471], [5.717, 2.148, 3.297], [9.586, 4.102, 4.778], [9.646, 2.35, 9.741], [4.754, 6.698, 7.729], [5.724, 8.176, 2.665], [5.897, 10.976, 3.639], [11.046, 1.575, 4.35], [3.295, 11.45, 8.1], [3.406, 3.62, 0.004], [11.117, 2.71, 7.109]], "Zr": [[7.944, 4.687, 5.616], [1.357, 9.205, 5.327], [2.046, 5.025, 3.29], [10.192, 3.861, 8.606], [11.001, 4.674, 0.955], [5.112, 9.144, 0.466], [1.836, 7.208, 11.074]]}}, "structure_relaxed_by_dft": {"cubic_cell_side_angstrom": 11.552, "positions_angstrom": {"La": [[11.009, 10.62, 0.149]], "Nb": [[11.515, 0.773, 6.459], [8.48, 1.126, 10.572], [1.619, 3.435, 10.637], [7.713, 9.201, 10.118], [5.007, 9.411, 4.049], [4.531, 7.306, 9.43], [4.528, 5.299, 0.456], [3.42, 6.677, 6.12], [2.132, 9.387, 2.132], [5.124, 2.316, 11.182], [7.569, 9.918, 6.36], [5.091, 3.053, 4.759], [10.172, 7.036, 6.821], [10.884, 3.211, 3.716], [2.858, 11.474, 9.957], [3.402, 0.442, 6.304], [9.844, 7.052, 10.368], [9.823, 9.657, 4.264], [10.805, 7.647, 2.282], [4.627, 0.661, 2.741], [1.197, 3.806, 6.745], [6.029, 6.362, 3.505], [7.863, 1.654, 7.055]], "O": [[4.532, 1.675, 9.664], [5.704, 5.247, 2.08], [8.719, 10.933, 9.929], [3.052, 9.193, 3.962], [3.102, 8.38, 0.764], [9.823, 3.581, 2.153], [1.715, 11.239, 5.761], [1.459, 10.43, 10.374], [4.484, 2.069, 6.243], [7.333, 1.519, 8.768], [9.47, 0.778, 6.69], [2.958, 8.192, 9.533], [6.347, 8.929, 5.387], [4.224, 1.375, 1.064], [1.416, 10.94, 1.699], [8.547, 3.642, 7.427], [9.951, 6.609, 0.863], [0.061, 2.997, 11.451], [1.015, 3.827, 8.881], [6.846, 1.54, 11.483], [10.141, 9.598, 2.307], [4.139, 10.27, 2.097], [0.143, 7.446, 10.157], [0.261, 6.057, 2.534], [7.47, 9.467, 8.158], [8.457, 6.286, 6.57], [5.849, 4.853, 4.968], [3.43, 1.012, 4.019], [0.746, 8.725, 3.446], [4.733, 7.183, 4.799], [3.468, 5.886, 10.343], [0.681, 8.385, 0.999], [9.521, 8.854, 11.054], [6.849, 0.104, 6.481], [6.971, 2.754, 5.66], [7.741, 6.126, 3.905], [8.355, 10.64, 4.485], [5.799, 4.135, 11.16], [2.053, 1.574, 10.455], [9.872, 7.657, 3.89], [6.985, 9.742, 0.23], [2.645, 5.013, 6.884], [10.027, 5.105, 10.316], [2.73, 8.264, 6.649], [0.204, 0.084, 8.012], [1.836, 2.046, 6.504], [9.616, 0.863, 0.421], [7.927, 7.293, 10.022], [2.202, 6.483, 4.681], [3.143, 5.757, 1.72], [5.248, 7.042, 11.491], [4.192, 10.68, 10.972], [5.659, 8.799, 9.848], [0.757, 4.15, 4.927], [11.074, 5.368, 7.242], [4.329, 10.574, 5.666], [9.177, 8.866, 6.063], [0.808, 3.644, 2.413], [11.128, 10.526, 5.274], [3.575, 3.922, 4.082], [0.08, 7.92, 6.035], [9.927, 7.691, 8.477], [1.176, 5.265, 11.452], [5.761, 2.165, 3.248], [9.603, 4.088, 4.785], [9.641, 2.313, 9.672], [4.741, 6.661, 7.703], [5.728, 8.17, 2.653], [5.906, 10.977, 3.588], [11.051, 1.544, 4.332], [3.244, 11.428, 8.077], [3.403, 3.633, 0.02], [11.094, 2.704, 7.083]], "Zr": [[7.933, 4.66, 5.594], [1.398, 9.2, 5.347], [2.046, 5.028, 3.273], [10.186, 3.845, 8.59], [10.962, 4.65, 0.941], [5.081, 9.15, 0.459], [1.84, 7.209, 11.069]]}}, "run_times": ["melt and quench on the learned potential PET-MAD-S 1.6 (with VASP's single points, to correct its pressure), 6 runs (97 to 104 atoms): 6,906 to 9,857 s each on 4 vCPUs (AMD EPYC).", "r²SCAN+rVV10 relaxation in VASP, 6 runs (97 to 104 atoms): 831 to 2,914 s each on 16 vCPUs (AMD EPYC, Intel Xeon).", "r²SCAN response to a field in VASP, 4 runs (100 to 104 atoms): 4,248 to 5,199 s each on 16 vCPUs (AMD EPYC).", "r²SCAN+rVV10 force constants in VASP, 4 runs (100 to 104 atoms): 575 to 1,360 s each on 16 vCPUs (AMD EPYC, Intel Xeon).", "r²SCAN+rVV10 elastic constants in VASP, 6 runs (97 to 104 atoms): 1,005 to 1,992 s each on 16 vCPUs (AMD EPYC, Intel Xeon).", "HSE06 levels in VASP, 4 runs (100 to 104 atoms): 301 to 777 s each on 16 vCPUs (AMD EPYC, Intel Xeon).", "r²SCAN optical spectrum in VASP, 4 runs (100 to 104 atoms): 943 to 1,706 s each on 16 vCPUs (AMD EPYC, Intel Xeon).", "r²SCAN response to a field in VASP (again, by damped steps, as the Born charges had missed their sum rule), 2 runs (100 to 101 atoms): 3,993 to 5,044 s each on 16 vCPUs (AMD EPYC, Intel Xeon)."]}